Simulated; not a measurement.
{"formula": "Nd2Zr2O7", "space_group": "Fd-3m", "property": "the optical frequencies, with the atoms that move in each", "method": {"name": "lattice dynamics at Γ, starting from the crystal as relaxed in HSE06", "program": "our DFT code", "run_in": "HSE06", "as_run": ["Our DFT code calculated the vibrations at Γ by perturbation theory in HSE06, for the relaxed crystal. The force constants come from a coarser k-mesh than usual, and are corrected by the change that r²SCAN shows between the two."], "in_general": "The harmonic frequencies at the zone centre of the primitive cell are calculated in the ground state's own method and magnetic order, for a metal or an insulator. They leave out the longitudinal shift, anharmonicity and the rest of the zone, so they can't show that a crystal is stable. Against 15 or more crystals' measurements, r²SCAN's and HSE06's highest frequency was typically 2 or 3% off, more if soft. Our DFT code gives the force constants, or VASP the forces on displaced atoms, from which our own scripts take them. The scripts impose the crystal's symmetry and the acoustic sum rule, and find the modes.", "caveats": ["Our PAW files hold the 4f electrons of Nd in the core, as those of a trivalent ion, so its 4f moments and levels are left out unless a method treats that shell by name."]}, "notes": ["Our DFT code calculated the vibrations at Γ by perturbation theory in HSE06, for the relaxed crystal. The force constants come from a coarser k-mesh than usual, and are corrected by the change that r²SCAN shows between the two."], "structure": {"origin_choice": 2, "cell": {"a": 10.685}, "sites": [["Nd", "16c", 0, 0, 0], ["Zr", "16d", 0.5, 0.5, 0.5], ["O", "8a", 0.125, 0.125, 0.125], ["O", "48f", 0.4162, 0.125, 0.125]], "relaxed_in": "HSE06", "starting_structure": "a measured one from the Crystallography Open Database"}, "values": {"lowest_optical_vibration_at_Γ_in_cm⁻¹": 36, "highest_vibration_at_Γ_without_the_longitudinal_shift_in_cm⁻¹": 762}, "notes_on_the_results": {"notes": ["Optical vibrations at Γ in cm⁻¹, each with the element that has the largest share of its kinetic energy: 36 (×3, 99% Nd), 81 (×2, 93% Nd), 90 (×3, 48% Nd), 124 (×3, 76% Nd), 132 (×2, 66% O), 135 (×3, 95% Zr), 194 (×3, 51% Zr), 221 (×3, 93% O), 238 (72% Nd), 248 (×3, 100% O), 287 (×3, 96% O), 298 (83% Zr), 305 (×3, 100% O), 323 (×2, 100% O), 329 (×3, 51% Zr), 370 (83% O), 387 (×3, 91% O), 391 (×2, 60% Zr), 413 (×3, 100% O), 498 (100% O), 503 (×3, 90% O), 537 (×3, 100% O), 560 (×3, 100% O), 566 (×3, 99% O), 762 (×3, 100% O). In a polar crystal these are the transverse frequencies.", "Each element's frequency in cm⁻¹, if one of its atoms moved in every primitive cell, all in step, with the other atoms held, as a root mean square over sites and directions: Nd 138, Zr 240 and O 432. The root mean square of all the frequencies at Γ, with the three acoustic ones as zero, is 364 cm⁻¹."]}, "run_times": {"this_calculation": ["Our DFT code, HSE06 DFPT Γ-point phonons with their ground state (22 atoms, 16 k-points): 13 min on 16 vCPUs (AMD EPYC).", "Our DFT code, r²SCAN DFPT Γ-point phonons with their ground state, 2 runs (22 atoms): 66 s (16 k-points) and 1.9 min (3×3×3 k-mesh) on 16 vCPUs (AMD EPYC).", "Together these used 4.4 vCPU-hours."]}}